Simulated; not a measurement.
{"series": "AlH3Cl* → AlH3* + Cl*, on the clean faces of conductors", "what_changes": "the face", "about": "These values are gathered from the members' own records, and the series may have further members that aren't given here. A pair of members is compared in the methods that have both. The methods disagree on it if two put it in opposite orders, each by more than any stated margin, and it's otherwise too close to tell if one is within that margin. Signs are counted likewise. A percentage is null where the mean size is within the margin. Agreement between methods doesn't show that they're right.", "quantities": [{"quantity": "the reaction's energy, in eV", "methods_and_checks": ["Plane-wave PAW DFT. rev-vdW-DF2 made the structures and vibrations, from starts that learned potentials proposed, and r²SCAN+rVV10, optB88-vdW and RPBE are single points on those structures. optB88-vdW is close kin to rev-vdW-DF2, so their agreement shows little, and RPBE has no dispersion, so it binds large fragments too weakly. A star marks what is adsorbed. Each fragment is alone in its cell on a clean face, where a film that grows is crowded and rough. Energies are electronic, with no zero-point energy unless they say so. Against 9 binding energies of H, O and small molecules on Ru, Rh and Ir, derived from measurements, the mean absolute error was 0.33 eV (29% of the mean size) in rev-vdW-DF2, 0.49 (43%) in r²SCAN+rVV10, 0.33 (29%) in optB88-vdW and 0.29 (25%) in RPBE. In rev-vdW-DF2, all of them were too strong. RPBE's error is mostly that of NH₃ and two alkanes, which it binds too weakly or not at all. In rev-vdW-DF2, 7 differences between them of over 0.2 eV (0.61 on average) were 25% off, and 100% had the right sign. So rev-vdW-DF2 missed our pass mark (0.2 eV and 25%, with differences under 50% off and 85% right in sign). Trends between faces are barely tested. No measured case had a halogen, a precursor or a large ligand, or was on Mo or a compound. In all 26 whole reactions that were checked against tabulated enthalpies (of metal halides, carbonyls and RuO₄), all four methods put the way from the gaseous precursor to the film too far uphill, by a mean 1.6 to 1.9 eV a molecule (47% to 57% of the mean size). Their spread doesn't show this error, and how it's shared among the steps is unknown."], "members": [{"member": "Al₃Sc(111)", "rev-vdW-DF2": -0.41, "r²SCAN+rVV10": -0.45, "optB88-vdW": -0.34, "RPBE": -0.23}, {"member": "Al₃Ta(110)", "rev-vdW-DF2": -0.04, "r²SCAN+rVV10": -0.01, "optB88-vdW": -0.08, "RPBE": -0.1}, {"member": "Al₃Ti(110)", "rev-vdW-DF2": 0.15, "r²SCAN+rVV10": 0.19, "optB88-vdW": 0.11, "RPBE": 0.09}, {"member": "CoAl(110)", "rev-vdW-DF2": -0.18, "r²SCAN+rVV10": -0.32, "optB88-vdW": -0.09, "RPBE": -0.02}, {"member": "Cu(111)", "rev-vdW-DF2": 0.42, "r²SCAN+rVV10": 0.35, "optB88-vdW": 0.43, "RPBE": 0.7}, {"member": "D0₂₃-ZrAl₃(110)", "rev-vdW-DF2": -0.34, "r²SCAN+rVV10": -0.34, "optB88-vdW": -0.35, "RPBE": -0.37}, {"member": "Ir(111)", "note": "AlH3Cl* is 1.03 eV higher in rev-vdW-DF2 in the lowest pose found with no bond past the usual limit. ", "rev-vdW-DF2": 1.01, "r²SCAN+rVV10": 1.1, "optB88-vdW": 1.04, "RPBE": 1.36}, {"member": "IrAl(110)", "rev-vdW-DF2": 0.42, "r²SCAN+rVV10": 0.38, "optB88-vdW": 0.49, "RPBE": 0.52}, {"member": "Mo(110)", "note": "AlH3Cl* is 0.12 eV higher in rev-vdW-DF2 in the lowest pose found with no bond past the usual limit.", "rev-vdW-DF2": -0.5, "r²SCAN+rVV10": -0.49, "optB88-vdW": -0.51, "RPBE": -0.23}, {"member": "NiAl(100)", "rev-vdW-DF2": -0.17, "r²SCAN+rVV10": -0.16, "optB88-vdW": -0.14, "RPBE": 0.05}, {"member": "NiAl(110)", "rev-vdW-DF2": 0.57, "r²SCAN+rVV10": 0.63, "optB88-vdW": 0.55, "RPBE": 0.79}, {"member": "Ni₂Al₃(10-11)", "rev-vdW-DF2": -0.22, "r²SCAN+rVV10": -0.12, "optB88-vdW": -0.21, "RPBE": -0.1}, {"member": "RhAl(110)", "rev-vdW-DF2": 0.22, "r²SCAN+rVV10": 0.14, "optB88-vdW": 0.29, "RPBE": 0.34}, {"member": "Ru(0001)", "rev-vdW-DF2": 0.31, "r²SCAN+rVV10": 0.38, "optB88-vdW": 0.34, "RPBE": 0.65}, {"member": "RuAl(100)", "rev-vdW-DF2": 0.41, "r²SCAN+rVV10": 0.53, "optB88-vdW": 0.35, "RPBE": 0.3}, {"member": "RuAl(110)", "rev-vdW-DF2": -0.35, "r²SCAN+rVV10": -0.27, "optB88-vdW": -0.34, "RPBE": -0.09}, {"member": "W(110)", "rev-vdW-DF2": -0.03, "r²SCAN+rVV10": -0.03, "optB88-vdW": 0.02, "RPBE": 0.26}, {"member": "γ-TiAl(110)", "note": "AlH3Cl* is 0.11 eV higher in rev-vdW-DF2 in the lowest pose found with no bond past the usual limit.", "rev-vdW-DF2": 0.59, "r²SCAN+rVV10": 0.7, "optB88-vdW": 0.62, "RPBE": 0.66}, {"member": "η₂-CuAl(001)", "rev-vdW-DF2": 0.15, "r²SCAN+rVV10": 0.26, "optB88-vdW": 0.12, "RPBE": 0.2}, {"member": "θ-CuAl₂(001)", "rev-vdW-DF2": 0.11, "r²SCAN+rVV10": 0.28, "optB88-vdW": 0.07, "RPBE": 0.02}, {"member": "θ-CuAl₂(101)", "rev-vdW-DF2": -0.19, "r²SCAN+rVV10": -0.21, "optB88-vdW": -0.19, "RPBE": -0.2}], "agreement": {"margin": 0.05, "all methods but RPBE": {"on_each_member's_sign": {"agree": 19, "disagree": 0, "too_close_to_tell": 2}, "on_each_pair's_order": {"agree": 181, "disagree": 6, "too_close_to_tell": 23}}, "all methods": {"on_each_member's_sign": {"agree": 16, "disagree": 0, "too_close_to_tell": 5}, "on_each_pair's_order": {"agree": 164, "disagree": 19, "too_close_to_tell": 27}}, "r²SCAN+rVV10 against rev-vdW-DF2": {"on_each_member's_sign": {"agree": 19, "disagree": 0, "too_close_to_tell": 2}, "on_each_pair's_order": {"agree": 187, "disagree": 2, "too_close_to_tell": 21}, "mean_difference": 0.029, "mean_absolute_difference_as_percent_of_the_mean_size": 20.5, "mean_absolute_difference_in_changes_between_members_as_percent_of_their_mean_size": 20.0}, "optB88-vdW against rev-vdW-DF2": {"on_each_member's_sign": {"agree": 19, "disagree": 0, "too_close_to_tell": 2}, "on_each_pair's_order": {"agree": 189, "disagree": 0, "too_close_to_tell": 21}, "mean_difference": 0.0119, "mean_absolute_difference_as_percent_of_the_mean_size": 11.0, "mean_absolute_difference_in_changes_between_members_as_percent_of_their_mean_size": 11.0}, "RPBE against rev-vdW-DF2": {"on_each_member's_sign": {"agree": 16, "disagree": 0, "too_close_to_tell": 5}, "on_each_pair's_order": {"agree": 171, "disagree": 10, "too_close_to_tell": 29}, "mean_difference": 0.127, "mean_absolute_difference_as_percent_of_the_mean_size": 49.9, "mean_absolute_difference_in_changes_between_members_as_percent_of_their_mean_size": 38.3}}}, {"quantity": "the barrier, as the rise from the reactants to the highest of them, the top and the products, in eV", "methods_and_checks": ["Plane-wave PAW DFT. rev-vdW-DF2 made the structures and vibrations, from starts that learned potentials proposed, and r²SCAN+rVV10, optB88-vdW and RPBE are single points on those structures. optB88-vdW is close kin to rev-vdW-DF2, so their agreement shows little, and RPBE has no dispersion, so it binds large fragments too weakly. A star marks what is adsorbed. Each fragment is alone in its cell on a clean face, where a film that grows is crowded and rough. Energies are electronic, with no zero-point energy unless they say so. Against 15 barriers of small molecules on Ru, Rh, Ir and NiAl, derived from measurements (three are those of functionals that match molecular beams, one of them RPBE), the mean absolute error was 0.41 eV (46% of the mean size) in rev-vdW-DF2, 0.50 (55%) in r²SCAN+rVV10, 0.35 (39%) in optB88-vdW and 0.16 (18%) in RPBE. On average rev-vdW-DF2 put the 7 from the gas 0.56 eV (77%) too low, the 5 splittings on the surface 0.29 eV (31%) too low and the 3 recombinations 0.28 eV (22%) too high. In rev-vdW-DF2, 29 differences between them of over 0.2 eV (0.87 on average) were 58% off, and 86% had the right sign. So rev-vdW-DF2 missed our pass mark (0.2 eV and 25%, with differences under 50% off and 85% right in sign). RPBE met it. Trends between faces are barely tested. No measured case had a halogen, a precursor or a large ligand, or was on Mo or a silicide. In all 26 whole reactions that were checked against tabulated enthalpies (of metal halides, carbonyls and RuO₄), all four methods put the way from the gaseous precursor to the film too far uphill, by a mean 1.6 to 1.9 eV a molecule (47% to 57% of the mean size). Their spread doesn't show this error, and how it's shared among the steps is unknown."], "members": [{"member": "Al₃Sc(111)", "optB88-vdW": 0.28, "RPBE": 0.34}, {"member": "Al₃Ta(110)", "rev-vdW-DF2": 0.12, "r²SCAN+rVV10": 0.15, "optB88-vdW": 0.11, "RPBE": 0.12}, {"member": "Al₃Ti(110)", "rev-vdW-DF2": 0.35, "r²SCAN+rVV10": 0.42, "optB88-vdW": 0.33, "RPBE": 0.34}, {"member": "CoAl(110)", "rev-vdW-DF2": 0.11, "r²SCAN+rVV10": 0.04, "optB88-vdW": 0.14, "RPBE": 0.2}, {"member": "Cu(111)", "rev-vdW-DF2": 0.57, "r²SCAN+rVV10": 0.57, "optB88-vdW": 0.59, "RPBE": 0.83}, {"member": "D0₂₃-ZrAl₃(110)", "rev-vdW-DF2": 0.15, "r²SCAN+rVV10": 0.21, "optB88-vdW": 0.15, "RPBE": 0.16}, {"member": "Ir(111)", "note": "AlH3Cl* is 1.03 eV higher in rev-vdW-DF2 in the lowest pose found with no bond past the usual limit. ", "rev-vdW-DF2": 1.29, "r²SCAN+rVV10": 1.46, "optB88-vdW": 1.25, "RPBE": 1.54}, {"member": "IrAl(110)", "optB88-vdW": 0.77, "RPBE": 0.75}, {"member": "Mo(110)", "note": "AlH3Cl* is 0.12 eV higher in rev-vdW-DF2 in the lowest pose found with no bond past the usual limit.", "rev-vdW-DF2": 0.26, "r²SCAN+rVV10": 0.33, "optB88-vdW": 0.27, "RPBE": 0.55}, {"member": "NiAl(100)", "rev-vdW-DF2": 0.29, "r²SCAN+rVV10": 0.38, "optB88-vdW": 0.29, "RPBE": 0.46}, {"member": "NiAl(110)", "note": "In DFT a rough band between a minimum of the reactants and one of the products showed no saddle above both, so the top is the highest minimum on it.", "rev-vdW-DF2": 0.57, "r²SCAN+rVV10": 0.63, "optB88-vdW": 0.55, "RPBE": 0.79}, {"member": "Ni₂Al₃(10-11)", "rev-vdW-DF2": 0.28, "r²SCAN+rVV10": 0.37, "optB88-vdW": 0.29, "RPBE": 0.44}, {"member": "RhAl(110)", "rev-vdW-DF2": 0.53, "r²SCAN+rVV10": 0.53, "optB88-vdW": 0.6, "RPBE": 0.62}, {"member": "Ru(0001)", "rev-vdW-DF2": 0.78, "r²SCAN+rVV10": 0.86, "optB88-vdW": 0.76, "RPBE": 1.03}, {"member": "RuAl(100)", "rev-vdW-DF2": 0.65, "r²SCAN+rVV10": 0.76, "optB88-vdW": 0.64, "RPBE": 0.63}, {"member": "RuAl(110)", "note": "The saddle's mode hardly changes the reacting Al–Cl distance, so it's mainly another motion, such as a turn, a slide or an approach to the slab.", "rev-vdW-DF2": 0.15, "r²SCAN+rVV10": 0.33, "optB88-vdW": 0.07, "RPBE": 0.17}, {"member": "W(110)", "rev-vdW-DF2": 0.43, "r²SCAN+rVV10": 0.53, "optB88-vdW": 0.43, "RPBE": 0.67}, {"member": "γ-TiAl(110)", "note": "AlH3Cl* is 0.11 eV higher in rev-vdW-DF2 in the lowest pose found with no bond past the usual limit. On a rigid slab the saddle has no imaginary mode, so its lowest one is left out of the rates.", "r²SCAN+rVV10": 0.92, "optB88-vdW": 0.81, "RPBE": 0.79}, {"member": "η₂-CuAl(001)", "rev-vdW-DF2": 0.3, "r²SCAN+rVV10": 0.44, "optB88-vdW": 0.28, "RPBE": 0.46}, {"member": "θ-CuAl₂(001)", "rev-vdW-DF2": 0.38, "r²SCAN+rVV10": 0.43, "optB88-vdW": 0.32, "RPBE": 0.31}, {"member": "θ-CuAl₂(101)", "rev-vdW-DF2": 0.14, "r²SCAN+rVV10": 0.14, "optB88-vdW": 0.14, "RPBE": 0.16}]}]}